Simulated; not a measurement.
{"formula": "Rh3PdZn4", "space_group": "P4/mmm", "property": "electric field gradients and quadrupole couplings", "method": {"name": "r²SCAN", "program": "our DFT code", "known_error": "In our tests on 74 crystals, 83 quadrupole couplings of various elements lay typically 10% from the measured ones, and within 25% four times in five, though small ones can be far off."}, "notes": ["The gradients are for atoms at rest. Vzz is the tensor's principal value of largest size. A coupling is the size of eQVzz/h, for the isotope's tabulated quadrupole moment Q (Stone, IAEA, INDC(NDS)-0833, 2021). A site's number counts its element's sites in the structure's order.", "The gradient at Pd is what is left of large parts that cancel. In our repeats of gradients over 0.3 × 10²¹ V/m² that passed our other checks, our DFT code's and VASP's sizes differed by over a quarter at 3 of 36 sites of Pd and 12 of 55 of Pt."], "caution": "Some of these results are doubtful; see the notes after them.", "structure": {"cell": {"a": 2.999, "c": 11.95}, "sites": [["Rh", "1a", 0, 0, 0], ["Rh", "2g", 0, 0, 0.2484], ["Pd", "1b", 0, 0, 0.5], ["Zn", "2h", 0.5, 0.5, 0.1238], ["Zn", "2h", 0.5, 0.5, 0.3695]], "relaxed_in": "r²SCAN", "starting_structure": "a calculated one from the Alexandria database"}, "values": {"sites": {"Rh1": {"Vzz_1e21_V_per_m2": 0.33, "asymmetry": 0.0}, "Rh2": {"Vzz_1e21_V_per_m2": 1.29, "asymmetry": 0.0}, "Pd": {"Vzz_1e21_V_per_m2": -2.22, "asymmetry": 0.0, "isotope": "105Pd", "quadrupole_coupling_size_MHz": 35.4, "highest_NQR_line_MHz": 10.6}, "Zn1": {"Vzz_1e21_V_per_m2": 0.0}, "Zn2": {"Vzz_1e21_V_per_m2": 0.57, "asymmetry": 0.0, "Vzz_axis": "along c", "isotope": "67Zn", "quadrupole_coupling_size_MHz": 1.67, "highest_NQR_line_MHz": 0.501}}}, "ground_state": {"method": "r²SCAN", "program": "our DFT code", "energy_above_hull_meV_per_atom": 1, "magnetic_order": "none"}, "notes_on_the_results": {"notes": ["At Zn1, Vzz is under 0.005 in size, and is counted as zero.", "At Rh1, Rh2 and Pd, a coarser mesh of k-points may change the gradient by up to a quarter, or by 0.04 × 10²¹ V/m² where it is small."]}, "run_times": {"this_property": ["Our DFT code, r²SCAN single point with electric field gradients (8 atoms, 3,610 k-points): 15 s on 16 vCPUs (AMD EPYC).", "Our DFT code, r²SCAN single point with electric field gradients (8 atoms, 1,734 k-points): 31 s on 4 vCPUs (AMD EPYC).", "Together these used 6.1 vCPU-minutes."]}}